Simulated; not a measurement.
{"formula": "In12SnBi7", "space_group": "R-3", "property": "electric field gradients and quadrupole couplings", "method": {"name": "r²SCAN+rVV10", "program": "dft", "known_error": "In our tests on 74 crystals, 83 quadrupole couplings of various elements lay typically 10% from the measured ones, and within 25% four times in five, though small ones can be far off."}, "notes": ["Spin–orbit coupling is left out, which can move the gradients at and beside In, Sn and Bi. In our tests it moved some heavy elements' by next to nothing, and Bi's in Bi₂Se₃ by over half."], "caution": "Some of these results are doubtful; see the notes after them.", "structure": {"cell": {"a": 14.826, "c": 9.021}, "sites": [["In", "18f", 0.0753, 0.2483, 0.4671], ["In", "18f", 0.0213, 0.2535, 0.1336], ["Sn", "3a", 0, 0, 0], ["Bi", "3b", 0, 0, 0.5], ["Bi", "18f", 0.0311, 0.1945, 0.808]], "relaxed_in": "r²SCAN+rVV10", "starting_structure": "a calculated one from the Alexandria database"}, "values": {"sites": null}, "ground_state": {"method": "r²SCAN+rVV10", "program": "dft", "energy_above_hull_meV_per_atom": 70, "magnetic_order": "none"}, "notes_on_the_results": {"notes": ["The gradients are for atoms at rest. Vzz is the tensor's principal value of largest size, in 10²¹ V/m², and η its asymmetry. C_Q is the size of eQVzz/h, for ²⁰⁹Bi, which has spin 9/2 and Q = −422 mb (arXiv:2503.19488). A site's number counts its element's sites in the structure's order. None is given as a value, since a gradient at Bi didn't settle.", "The gradient at Bi1 didn't settle, since its Vzz of about +2.86 changes by 2.28 on a coarser mesh of k-points.", "At Bi2, Vzz = −12.2 at 44° to its shortest bond (to In) and η = 0.76, so ²⁰⁹Bi has C_Q = 125 MHz and its highest NQR line at 19.8 MHz. A coarser mesh of k-points changes it by 9%.", "By Löwdin's projections, Bi2's p orbital along the axis of Vzz holds 1.07 electrons, and the two across it 1.04 each on average. These counts move charge from anions to cations, so they compare only between sites with like neighbours, and to about 0.03 electron. In our tests an imbalance of under 0.2 electron followed the gradient poorly.", "Vzz at other sites: In1 −4.95, In2 +6.38, Sn −0.28. Vzz at Sn is unsure, since it changes much with the k-points.", "At another element's site that isn't called unsure, a coarser mesh of k-points may change the gradient by up to a quarter, or by 0.04 × 10²¹ V/m² where it is small.", "The remaining notes are on the crystal's structure and ground state.", "The crystal's relaxation moved far from the starting structure."]}, "run_times": {"this_property": ["r²SCAN+rVV10 single point with electric field gradients, 2 runs (20 atoms, 800 eV cutoff): 91 s (200 k-points) and 2.6 min (7×7×7 k-mesh) on 16 vCPUs (Intel Xeon).", "r²SCAN+rVV10 single point (20 atoms, 200 k-points): 34 s on 16 vCPUs (Intel Xeon).", "Together these used 75 vCPU-minutes."]}}